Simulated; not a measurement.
{"formula": "YGeF7", "space_group": "P2_1/c", "property": "band gap", "method": {"name": "HSE06, without phonons or spin–orbit coupling, but for the values that name the coupling", "program": "dft"}, "caution": "The crystal's structure or ground state is in some doubt; see the notes after the results.", "structure": {"cell": {"a": 8.625, "b": 5.324, "c": 11.562, "beta": 118.06}, "sites": [["Y", "4e", 0.189, 0.2391, 0.2636], ["Ge", "4e", 0.2746, 0.7423, 0.0428], ["F", "4e", 0.0352, 0.606, 0.7258], ["F", "4e", 0.0394, 0.7383, 0.9526], ["F", "4e", 0.2612, 0.5531, 0.1678], ["F", "4e", 0.2724, 0.0182, 0.1315], ["F", "4e", 0.2827, 0.042, 0.4604], ["F", "4e", 0.2923, 0.5665, 0.4217], ["F", "4e", 0.4904, 0.2301, 0.3635]], "relaxed_in": "r²SCAN", "starting_structure": "a guess, made by putting other elements into another crystal's structure, and relaxing or resizing it with learned potentials"}, "values": {"band_gap_eV": 8.71, "gap_type": "direct", "valence_top_at": "Γ", "conduction_bottom_at": "Γ", "least_direct_gap_eV": 8.71, "band_gap_with_spin_orbit_eV": 8.7}, "ground_state": {"method": "r²SCAN", "program": "dft", "energy_above_hull_meV_per_atom": 0, "band_gap_eV": 7.24, "magnetic_order": "none"}, "notes_on_the_results": {"notes": ["The gap with spin–orbit coupling is HSE06's, less the 0.01 eV that the coupling takes from the gap in r²SCAN on this structure.", "The remaining notes are on the crystal's structure and ground state.", "Learned potentials relaxed some other structures of this formula and put them higher, and DFT didn't calculate them, so one may still be lower."], "on_the_method": {"known_error": "In our tests on 19 halides to which it gave over 6 eV, HSE06 was 2 eV narrower than the measured gap on average."}}, "run_times": {"this_property": ["HSE06 single point with band energies (36 atoms, 12 k-points, bands at 6 k-points): 35 s on 16 vCPUs (AMD EPYC).", "r²SCAN+SOC single point with band energies (36 atoms, 24 k-points, with a search for the band edges over many further k-points): 28 s on 16 vCPUs (AMD EPYC).", "Together these used 17 vCPU-minutes.", "Of these, the runs added for a study of the band edges with spin–orbit coupling (methods run: r²SCAN+SOC) used 7.5 vCPU-minutes.", "A calculation may also rest on runs that weren't added for it."]}}